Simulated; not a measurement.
{"material": "amorphous SiO₂/largely crystalline HfO₂ with an oxide layer of 75% La and 25% Al", "family": "dipole layers between amorphous silica and largely crystalline hafnia", "design": {"dopant": "La", "codopant": "Al", "share": 25}, "added_cations_1e14_per_cm2": {"Al": 1.81, "La": 5.44}, "method": "Learned potentials made this structure. NEP89 quenched the two films, and PET-MAD relaxed them, and then, with every mass set to 25 u, melted the middle of the stack at 5000 K, held it at 3200 K for 4.5 ps, cooled it to 1400 K in 9 ps and then to 100 K, and relaxed it. r²SCAN at 500 eV (PAW, Γ point, dipole correction) then relaxed it for up to 12 steps, towards 0.12 eV/Å. Atoms tagged 0 stayed where the potentials put them, and those tagged 2 moved as one body. The undoped stacks' and crystalline oxides' values were calculated beforehand in the DFT code, with the same PAW files. A threshold shift is the vacuum step of a blank, which is the same stack with a layer of HfO₂, less this stack's.", "check_against_measurements": "This method missed its check: for six elements, differences between mean shifts were 0.32 V off, where 0.25 was allowed and predicting no change gives 0.44. That supports a large change's direction, and not its size. The other quantities are unchecked. Measured with Al alone, in other stacks: +40 mV for each 10¹⁴/cm² (Suarez-Segovia et al., IEEE Electron Device Letters), and +0.12 V for 0.56 nm of its oxide (Zheng et al., IEEE Transactions on Electron Devices, 2022).", "limits": "There is no silicon channel, gate metal or fixed charge, and the layer was put at the interface by hand. The potentials have no explicit long-range electrostatics. PET-MAD's energies favour large dipoles more than r²SCAN's do, so it probably exaggerates differences between layers. The slab's free faces can set its gap. The melt's height is fixed by an assumed volume for each oxide, which the added thickness mostly repeats.", "note": "This is one small glass. Its step scatters from glass to glass by 0.6 to 1.2 V, depending on the layer, so only the mean of many is a prediction. A state's shares are as the DFT code divides it among the atoms, and another division would give other shares.", "zero_of_the_shifts": "The blank only adds HfO₂ to HfO₂, which should shift nothing, yet its vacuum step lies 0.26 ± 0.05 V from that of the stack with no layer, for an unknown cause. So the zero of these shifts is unsure by about that much, and those from the blank were mostly more negative than the measured ones.", "threshold_shift_of_all_cells_V": {"mean": -0.486, "standard_error": 0.073, "cells": 128, "mean_from_the_stack_with_no_layer": -0.221}, "r2SCAN": {"vacuum_step_hafnia_less_silica_eV": -1.155, "slab_gap_eV": 4.306, "highest_filled_state_shares": {"O": 0.95, "Si": 0.0, "Hf": 0.03, "La": 0.02, "Al": 0.0}, "lowest_empty_state_shares": {"O": 0.42, "Si": 0.0, "Hf": 0.54, "La": 0.04, "Al": 0.0}, "threshold_shift_V": -0.463, "largest_force_left_eV_per_angstrom": 0.101, "dopants": {"Al": {"effective_coordination_number": 3.96, "oxygen_bond_angstrom": 1.752, "share_of_its_oxygens_on_Si": 0.43, "share_of_its_oxygens_on_Hf": 0.57}, "La": {"effective_coordination_number": 5.2, "oxygen_bond_angstrom": 2.426, "share_of_its_oxygens_on_Si": 0.41, "share_of_its_oxygens_on_Hf": 0.69}}, "Si_O_Si_bridges": 39, "oxygens_on_one_Si": 18, "O_O_bonds": 0}, "structure_from_the_learned_potentials": {"cell_angstrom": [10.5, 10.5, 29.0], "elements": "O O O O Si O Si O O O O O Si O O Si Si Si O Si Si O O O Si O Si O O Si O O O Si O O O O O Si Si O O Si O O O O O Si Si O O O O O O Si Si O Si O O O Si Si O O Si O O Si O O Hf Hf O O O O O O O O O Hf Hf O Hf O Hf Hf Hf Hf O O Hf O Hf O O O O O O O O Hf Hf O Hf Hf Hf O O O Hf O O O O O O Hf O Hf O O O O O O Hf Hf O O O Hf O O O O Hf Hf La O O La O O O O O Al La Al La O La O La O O O", "tags": "10110000110111101011100100001110110111110001000101110100000011100101001011211212112221121211122221221211121222221122222121121111121221211112221211111111111111111111", "positions_angstrom": [[4.552, 9.3, 12.158], [8.443, 6.073, 7.719], [6.554, 4.151, 17.678], [5.032, 1.887, 15.211], [9.724, 2.888, 8.2], [2.887, 0.908, 7.905], [4.263, 3.494, 6.873], [10.034, 6.24, 5.709], [0.597, 9.002, 10.114], [9.358, 9.972, 13.314], [4.219, 4.968, 6.206], [9.534, 3.132, 17.132], [3.312, 1.824, 9.168], [7.456, 4.4, 9.379], [3.526, 7.427, 10.646], [7.697, 0.242, 5.73], [1.624, 4.988, 11.476], [8.454, 5.959, 6.086], [6.311, 0.535, 11.985], [6.283, 4.273, 10.467], [4.274, 1.466, 16.55], [3.634, 6.554, 8.068], [2.22, 6.694, 5.903], [6.184, 2.607, 10.613], [1.938, 1.7, 6.818], [7.77, 4.581, 5.496], [6.352, 8.117, 5.99], [4.83, 7.526, 5.845], [8.939, 6.239, 10.463], [5.964, 0.952, 10.43], [2.021, 1.989, 10.134], [3.028, 2.708, 6.117], [8.859, 8.796, 8.951], [8.761, 5.381, 9.143], [8.655, 2.882, 7.013], [9.757, 1.992, 9.621], [4.637, 6.76, 12.892], [6.988, 8.309, 12.372], [2.603, 4.524, 12.675], [0.506, 2.17, 10.701], [7.491, 9.409, 8.373], [9.236, 10.458, 5.287], [0.541, 7.594, 7.804], [2.437, 7.951, 14.862], [6.641, 9.567, 5.258], [3.904, 3.24, 8.465], [10.012, 4.357, 8.835], [6.738, 10.28, 9.593], [6.643, 8.289, 7.573], [3.679, 6.124, 9.664], [6.041, 9.567, 12.749], [2.489, 8.229, 13.226], [7.672, 0.173, 7.364], [3.634, 8.639, 15.792], [0.144, 10.117, 7.571], [0.609, 8.67, 5.403], [5.844, 3.1, 6.702], [0.024, 8.908, 8.652], [0.727, 7.261, 6.204], [7.322, 1.73, 5.178], [9.743, 1.031, 13.392], [5.027, 5.228, 10.035], [2.383, 5.224, 10.064], [1.306, 0.767, 5.646], [0.179, 10.134, 5.941], [3.745, 7.901, 12.202], [0.671, 2.4, 7.619], [8.539, 2.196, 13.348], [3.73, 6.478, 6.47], [7.495, 7.1, 5.444], [4.422, 0.976, 9.97], [7.357, 3.101, 6.084], [7.106, 10.144, 19.158], [2.505, 2.207, 20.055], [7.45, 7.117, 23.394], [1.395, 3.826, 19.792], [5.632, 7.454, 17.768], [8.597, 1.868, 23.822], [2.297, 6.375, 15.043], [8.924, 3.619, 22.009], [10.412, 1.868, 20.1], [2.597, 3.666, 15.464], [3.347, 5.364, 23.819], [0.95, 3.615, 21.816], [0.91, 8.867, 23.774], [2.189, 9.656, 17.161], [0.615, 2.903, 15.924], [8.599, 8.866, 23.822], [6.187, 3.747, 19.636], [6.198, 3.62, 21.809], [6.528, 6.428, 13.345], [5.195, 0.069, 19.41], [0.658, 7.055, 19.519], [7.45, 3.618, 23.395], [3.353, 8.871, 23.818], [6.157, 8.869, 23.763], [4.789, 8.87, 22.289], [8.032, 5.874, 16.656], [10.041, 8.868, 22.3], [3.352, 1.868, 23.818], [7.829, 9.17, 16.64], [3.669, 3.618, 22.001], [0.3, 4.351, 14.586], [6.332, 7.31, 15.157], [2.235, 7.891, 18.469], [3.673, 7.118, 22.009], [2.303, 5.628, 19.678], [4.789, 1.87, 22.288], [7.452, 0.116, 23.395], [0.908, 1.869, 23.777], [10.04, 1.869, 22.301], [2.202, 3.616, 23.399], [1.525, 0.575, 19.876], [3.153, 10.307, 18.908], [8.922, 7.121, 22.004], [6.152, 5.368, 23.766], [2.202, 7.118, 23.4], [6.199, 7.116, 21.807], [0.951, 7.12, 21.815], [4.906, 5.383, 20.121], [3.672, 0.12, 22.002], [10.245, 5.144, 20.044], [4.911, 8.63, 20.115], [2.207, 0.117, 23.4], [6.152, 4.789, 14.632], [3.978, 6.785, 18.978], [5.178, 0.222, 17.262], [7.521, 5.562, 19.638], [8.005, 2.982, 19.373], [0.905, 5.372, 23.767], [4.22, 2.697, 17.594], [8.595, 5.37, 23.818], [4.786, 5.367, 22.291], [5.938, 9.031, 16.131], [6.156, 1.87, 23.762], [9.926, 6.674, 18.019], [0.624, 0.081, 18.077], [8.718, 4.781, 18.244], [10.107, 8.671, 20.176], [8.925, 0.118, 22.009], [0.951, 0.117, 21.819], [6.2, 0.117, 21.809], [6.03, 5.65, 16.477], [10.036, 5.371, 22.294], [8.838, 1.082, 18.47], [0.09, 1.405, 14.752], [6.762, 4.71, 11.985], [9.264, 7.65, 15.789], [2.76, 0.892, 16.322], [0.538, 3.735, 11.22], [4.044, 5.485, 17.36], [8.618, 6.553, 13.591], [0.174, 1.325, 12.026], [2.039, 4.857, 14.292], [9.641, 8.186, 11.735], [3.163, 3.988, 17.098], [6.227, 2.59, 13.582], [6.066, 9.921, 14.323], [7.393, 7.821, 19.719], [1.133, 8.649, 15.626], [9.315, 4.578, 12.698], [1.543, 3.668, 17.77], [0.629, 6.111, 12.077], [5.246, 1.936, 20.132]]}, "structure_after_r2SCAN": {"cell_angstrom": [10.5, 10.5, 29.0], "elements": "O O O O Si O Si O O O O O Si O O Si Si Si O Si Si O O O Si O Si O O Si O O O Si O O O O O Si Si O O Si O O O O O Si Si O O O O O O Si Si O Si O O O Si Si O O Si O O Si O O Hf Hf O O O O O O O O O Hf Hf O Hf O Hf Hf Hf Hf O O Hf O Hf O O O O O O O O Hf Hf O Hf Hf Hf O O O Hf O O O O O O Hf O Hf O O O O O O Hf Hf O O O Hf O O O O Hf Hf La O O La O O O O O Al La Al La O La O La O O O", "tags": "10110000110111101011100100001110110111110001000101110100000011100101001011211212112221121211122221221211121222221122222121121111121221211112221211111111111111111111", "positions_angstrom": [[4.594, 9.273, 12.034], [8.443, 6.073, 7.719], [6.659, 4.02, 17.374], [5.115, 1.793, 15.038], [9.724, 2.888, 8.2], [2.887, 0.908, 7.905], [4.263, 3.494, 6.873], [10.034, 6.24, 5.709], [0.632, 9.028, 10.092], [9.356, 9.854, 13.256], [4.219, 4.968, 6.206], [9.678, 3.001, 16.875], [3.314, 1.819, 9.16], [7.447, 4.353, 9.268], [3.516, 7.382, 10.563], [7.697, 0.242, 5.73], [1.655, 4.898, 11.364], [8.454, 5.959, 6.086], [6.352, 0.515, 11.915], [6.296, 4.237, 10.375], [4.36, 1.385, 16.377], [3.634, 6.554, 8.068], [2.22, 6.694, 5.903], [6.204, 2.58, 10.535], [1.938, 1.7, 6.818], [7.77, 4.581, 5.496], [6.352, 8.117, 5.99], [4.83, 7.526, 5.845], [8.897, 6.19, 10.452], [5.96, 0.936, 10.382], [2.021, 1.939, 10.111], [3.028, 2.708, 6.117], [8.863, 8.801, 8.953], [8.745, 5.354, 9.12], [8.655, 2.882, 7.013], [9.735, 1.96, 9.592], [4.703, 6.747, 12.768], [7.03, 8.284, 12.201], [2.716, 4.434, 12.483], [0.505, 2.083, 10.655], [7.491, 9.409, 8.373], [9.236, 10.458, 5.287], [0.541, 7.594, 7.804], [2.523, 7.824, 14.694], [6.641, 9.567, 5.258], [3.904, 3.24, 8.465], [10.012, 4.357, 8.835], [6.698, 10.251, 9.554], [6.643, 8.289, 7.573], [3.677, 6.069, 9.619], [6.084, 9.529, 12.627], [2.517, 8.174, 13.081], [7.672, 0.173, 7.364], [3.715, 8.546, 15.599], [0.144, 10.117, 7.571], [0.609, 8.67, 5.403], [5.844, 3.1, 6.702], [0.024, 8.908, 8.652], [0.727, 7.261, 6.204], [7.322, 1.73, 5.178], [9.789, 0.902, 13.312], [5.033, 5.188, 9.985], [2.371, 5.161, 9.94], [1.306, 0.767, 5.646], [0.179, 10.134, 5.941], [3.786, 7.875, 12.086], [0.671, 2.4, 7.619], [8.622, 2.092, 13.283], [3.73, 6.478, 6.47], [7.495, 7.1, 5.444], [4.412, 0.971, 9.97], [7.357, 3.101, 6.084], [7.171, 9.971, 18.907], [2.579, 2.054, 19.787], [7.525, 6.953, 23.103], [1.494, 3.686, 19.527], [5.751, 7.363, 17.538], [8.673, 1.704, 23.531], [2.442, 6.245, 14.848], [8.999, 3.455, 21.718], [10.477, 1.712, 19.814], [2.768, 3.534, 15.239], [3.423, 5.2, 23.529], [1.026, 3.451, 21.526], [0.986, 8.703, 23.484], [2.289, 9.546, 16.933], [0.798, 2.729, 15.731], [8.674, 8.702, 23.532], [6.25, 3.575, 19.322], [6.274, 3.456, 21.519], [6.598, 6.411, 13.154], [5.278, -0.094, 19.202], [0.751, 6.906, 19.244], [7.526, 3.454, 23.105], [3.429, 8.707, 23.528], [6.233, 8.705, 23.473], [4.865, 8.706, 21.998], [8.141, 5.762, 16.411], [10.117, 8.704, 22.009], [3.428, 1.704, 23.527], [7.947, 9.159, 16.458], [3.745, 3.454, 21.71], [0.457, 4.175, 14.396], [6.466, 7.261, 14.973], [2.323, 7.767, 18.234], [3.749, 6.954, 21.718], [2.4, 5.488, 19.425], [4.864, 1.706, 21.998], [7.528, -0.048, 23.105], [0.984, 1.705, 23.486], [10.116, 1.705, 22.01], [2.278, 3.452, 23.108], [1.582, 0.442, 19.603], [3.231, 10.162, 18.675], [8.998, 6.957, 21.713], [6.228, 5.205, 23.475], [2.278, 6.954, 23.109], [6.275, 6.952, 21.517], [1.027, 6.957, 21.524], [4.993, 5.222, 19.834], [3.748, -0.044, 21.711], [10.335, 4.98, 19.76], [4.968, 8.453, 19.847], [2.283, -0.047, 23.11], [6.226, 4.75, 14.424], [4.065, 6.668, 18.756], [5.256, 0.135, 17.069], [7.606, 5.377, 19.36], [8.053, 2.792, 19.047], [0.981, 5.208, 23.477], [4.339, 2.624, 17.416], [8.671, 5.206, 23.528], [4.862, 5.203, 22.0], [6.049, 8.948, 15.988], [6.232, 1.707, 23.472], [10.012, 6.537, 17.767], [0.697, -0.051, 17.798], [8.813, 4.615, 17.964], [10.175, 8.515, 19.888], [9.001, -0.046, 21.719], [1.027, -0.047, 21.529], [6.276, -0.047, 21.518], [6.14, 5.581, 16.264], [10.112, 5.207, 22.004], [8.896, 0.89, 18.139], [0.197, 1.209, 14.638], [6.826, 4.673, 11.862], [9.337, 7.61, 15.586], [2.839, 0.831, 16.143], [0.556, 3.646, 11.174], [4.151, 5.409, 17.114], [8.695, 6.516, 13.444], [0.196, 1.185, 11.939], [2.172, 4.729, 14.108], [9.713, 8.118, 11.673], [3.296, 3.909, 16.867], [6.309, 2.552, 13.455], [6.125, 9.842, 14.199], [7.513, 7.645, 19.459], [1.206, 8.491, 15.444], [9.372, 4.502, 12.648], [1.681, 3.554, 17.521], [0.686, 6.02, 11.998], [5.312, 1.777, 19.866]]}, "run_times": ["melt and quench of 2 cells with the learned potential PET-MAD, 64 runs (164 atoms): 2,437 to 4,564 s each on 4 vCPUs (AMD EPYC, Intel Xeon).", "r²SCAN relaxation, 128 runs (164 atoms): 139 to 1,220 s each on 16 vCPUs (AMD EPYC, Intel Xeon).", "HSE06 single point, 4 runs (164 atoms): 522 to 1,167 s each on 16 vCPUs (AMD EPYC, Intel Xeon)."]}